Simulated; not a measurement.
{"formula": "Pd9Pt2Ag", "space_group": "P4/mmm", "property": "plasma frequency and Fermi velocity", "method": {"name": "r²SCAN", "program": "The DFT code and BoltzTraP2 26.3.1", "known_error": "In our tests on 28 metals, its plasma frequencies missed the measured ones by 13% in the median and were mostly too high, most of all in the magnets Fe and FeSn, at 1.7 and 2.6 times the measured."}, "notes": ["BoltzTraP2 interpolated the bands from 4760 irreducible k-points. The sums over the Fermi surface are at 300 K, without spin–orbit coupling. The plasma frequency is Drude's, unscreened. All electrons are taken to have one mean free path λ, which isn't calculated. Correlations that make electrons heavier are left out.", "These are the figures of the magnetic order that is given, and can change much with that order.", "The remaining notes are on the crystal's structure and ground state.", "The magnetic orders were compared without spin–orbit coupling, which is strong on Pt, and can change which is lowest."], "caution": "The crystal's structure or ground state is in some doubt; see the notes after the results.", "structure": {"cell": {"a": 3.918, "c": 11.854}, "sites": [["Pd", "1a", 0, 0, 0], ["Pd", "2e", 0, 0.5, 0.5], ["Pd", "2g", 0, 0, 0.334], ["Pd", "4i", 0, 0.5, 0.1695], ["Pt", "2h", 0.5, 0.5, 0.3359], ["Ag", "1c", 0.5, 0.5, 0]], "relaxed_in": "r²SCAN", "starting_structure": "a calculated one from the Alexandria database"}, "values": {"plasma_frequency_eV": 5.22, "rms_fermi_velocity_1e5_m_per_s": 3.34, "resistivity_times_mean_free_path_1e-16_ohm_m2": 8.01, "lowest_plasma_frequency_eV": 4.91, "highest_plasma_frequency_eV": 5.37, "resistivity_times_mean_free_path_along_best_axis_1e-16_ohm_m2": 7.51, "resistivity_times_mean_free_path_along_worst_axis_1e-16_ohm_m2": 9.26, "spin_polarisation_of_current_percent": 13}, "ground_state": {"method": "r²SCAN", "program": "dft", "energy_above_hull_meV_per_atom": 15, "magnetic_order": "ferromagnetic", "kind_of_order_is_decided_in_this_method": false}, "notes_on_the_results": {"notes": ["The plasma frequency is 5.37 eV in the ab plane and 4.91 along c, with a root mean square of 5.22.", "The resistivity times λ is 7.51 × 10⁻¹⁶ Ω m² in the ab plane and 9.26 along c, with a harmonic mean of 8.01.", "The mean plasma frequency is 3.92 eV for the majority spin and 3.45 eV for the minority spin, which add in squares. In these sums the two spins have 0.42 and 0.99 states per eV and atom, with root-mean-square velocities of 4.60 and 2.63 × 10⁵ m/s. With one relaxation time, the current's spin polarisation is 13%, in favour of the majority spin.", "The remaining notes are on the crystal's structure and ground state.", "The magnetic order is undecided, since the lowest states are too close to rank with confidence. DFT often gives a metal weak moments that the real one lacks, so this one's may not be real.", "Spin–orbit coupling takes the ground state's largest spin moment from 0.46 to 0.22 μB."]}, "run_times": {"this_property": ["r²SCAN single point with band energies, 32 runs (12 atoms, 648 k-points, spin-polarised): from 23 s (bands at 56 k-points) to 66 s (bands at 320 k-points) on 16 vCPUs (AMD EPYC), summing to 22 min.", "BoltzTraP2, band interpolation and Boltzmann transport, 5 runs (12 atoms): from 22 s (32 bands, 56 irreducible k-points) to 63 s (32 bands, 1,800 irreducible k-points) on 4 vCPUs (AMD EPYC), summing to 3.1 min.", "BoltzTraP2, band interpolation and Boltzmann transport (12 atoms, 32 bands, 4,760 irreducible k-points): 2.3 min on 32 vCPUs (AMD EPYC).", "Together these used 7.3 vCPU-hours."]}}